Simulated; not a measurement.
{"material": "P4/mbm Mo₃B₂(100) on P6₃/mmc NiSb(10-11)", "family": "joints between two conductors", "design": {"substrate": "NiSb", "film": "Mo3B2", "fit": 1}, "method": "One abrupt interface between two stoichiometric slabs in vacuum, at 0 K, with the film strained to the substrate. Indices are on the axes of each space group's standard setting. Each crystal was relaxed beforehand in r²SCAN+rVV10 in VASP. The learned potential PET-MAD ranked its faces and endings, and with D3 chose the arrangement, and but for magnetic metals and some other magnets set the film's thinning and inner displacements and each slab's far face, which DFT holds as they are. r²SCAN+rVV10 in our DFT code (PAW, 480 eV, dipole correction) relaxed up to 6 Å on each side of the interface, and the same atoms of each slab alone, for up to three pairs of endings. The values are those of the pair with the highest work of separation less the cost of its two cuts, which is the potential's less what the bare slabs gain in DFT.", "check_against_measurements": {"summary": "The works were compared with published values for 30 pairs. The 6 pairs of solid elements, whose values rest on estimated surface energies, were 0.27 J/m² off (root mean square), but the 24 of a metal on a carbide, nitride or boride, mostly measured as liquid drops and then raised by 28% (the median by which the solid metals' calculated surface energies exceed their liquids' measured surface tensions), were 1.3 J/m² too high on average, and their differences hardly beat predicting none (1.15 against 1.26 J/m²). The work functions of 41 faces, nearly all of elements, were 0.31 eV off, and 0.11 eV too low on average. Works between other compounds, and the distance, are unchecked. About a fifth of the library was added after this comparison: most of its magnets, ordered alloys and semimetals, every crystal of over 24 atoms, and those with Pr, Nd or a noble gas.", "properties": {"work of separation": {"bar": "missed, with an error in a change of 1.18 J/m², against a bar of 0.45 and 1.44 for predicting no change", "least_change_taken_as_resolved": "1.45 J/m²"}, "contact potential": {"bar": "missed, with an error in a change of 0.41 eV, against a bar of 0.30 and 0.82 for predicting no change", "least_change_taken_as_resolved": "0.45 eV"}}}, "warnings": ["Nothing tests how far the two crystals would react in time, or whether this interface could be grown. Other faces, endings or oxygen contents can give very different values."], "caution": "Some of these results are doubtful; see the notes after them.", "substrate": {"formula": "NiSb", "space_group": "P6_3/mmc", "lattice_lengths_A": [3.915, 3.915, 5.102], "face": "(10-11)", "cells_in_the_ending": 1, "outer_planes_before_relaxing": "Ni, NiSb at 1.3 Å, Sb at 1.6 Å, Ni at 2.8 Å", "on_the_relaxed_bare_face": "each element's outermost atom lies at a depth of 0.0 Å for Ni and 0.7 Å for Sb", "bare_work_function_eV": 4.45}, "film": {"formula": "Mo3B2", "space_group": "P4/mbm", "lattice_lengths_A": [6.01, 6.01, 3.142], "face": "(100)", "cells_in_the_ending": 1, "outer_planes_before_relaxing": "Mo, B at 0.7 Å, Mo at 1.0 Å, Mo at 2.0 Å", "on_the_relaxed_bare_face": "each element's outermost atom lies at a depth of 0.0 Å for Mo and 0.7 Å for B", "note": "The lattice lengths are the unstrained crystal's, and the bare levels the strained film's.", "bare_work_function_eV": 3.83}, "fit": "4 cells of Mo₃B₂(100) on 3 of NiSb(10-11), with [012] along [1-10-1], in 71.9 Å² and 140 atoms; the film is strained by −2.3% and −2.5% in the plane and +1.7% along its normal", "values": {"work_of_separation_J_per_m2": 3.95, "shortest_distance_across_A": 1.98, "contact_potential_eV": -0.62}, "standard_errors": {}, "definitions": {"work_of_separation_J_per_m2": "The energy to part the interface into two relaxed slabs, with the film still strained.", "shortest_distance_across_A": "The shortest distance between an atom of the substrate and one of the film.", "contact_potential_eV": "The film's work function less the substrate's, on the bare faces that join."}, "search": ["the learned potential PET-MAD, with D3's dispersion, relaxed 48 placings of 6 pairs of endings, and has a work of separation of 4.04 J/m² for this one", "NiSb ends, before relaxing and in one cell of its face, in Ni, NiSb at 1.3 Å, Sb at 1.6 Å, Ni at 2.8 Å", "Mo₃B₂ ends, before relaxing and in one cell of its face, in Mo, B at 0.7 Å, Mo at 1.0 Å, Mo at 2.0 Å"], "other_endings": ["in the same DFT with Mo₃B₂ ending in Mo, B at 0.4 Å, Mo at 1.0 Å, B at 1.7 Å, which ranks 0.14 J/m² behind: contact potential +0.08 eV and work of separation 3.59 J/m², with a bare work function of 4.53 eV for Mo₃B₂ and B–Ni nearest across (its joined cell's furthest atom, of Ni, moved 3.00 Å; less sure, for a rearranged joined cell)", "in the same DFT with Mo₃B₂ ending in B, Mo at 0.4 Å, Mo at 1.3 Å, B at 1.7 Å, which ranks 0.40 J/m² behind: contact potential +0.26 eV and work of separation 3.53 J/m², with a bare work function of 4.71 eV for Mo₃B₂ and B–Ni nearest across (its joined cell's furthest atom, of Ni, moved 1.41 Å; less sure, for a rearranged joined cell)"], "bonding": "shortest distance across 1.98 Å (B–Ni, the film's atom first); contacts within 1.17 times their covalent radii and 0.7 Å of both atoms' shortest: B–Ni 5.6 per nm² at 1.98–2.04 Å, Mo–Ni 13.9 per nm² at 2.40–2.86 Å, Mo–Sb 13.9 per nm² at 2.74–3.26 Å", "structure": {"cell_A": [[-5.872, -6.125, 0.0], [5.872, -6.125, 0.0], [0.0, 0.0, 38.4]], "symbols": "Sb Ni Sb Ni Sb Ni Sb Ni Sb Ni Sb Ni Sb Ni Sb Ni Sb Ni Sb Ni Sb Ni Sb Ni Sb Ni Sb Ni Sb Ni Sb Ni Sb Ni Sb Ni Sb Ni Sb Ni Sb Ni Sb Ni Sb Ni Sb Ni Sb Ni Sb Ni Sb Ni Sb Ni Sb Ni Sb Ni B Mo Mo B Mo B Mo Mo B Mo B Mo Mo B Mo B Mo Mo B Mo B Mo Mo B Mo B Mo Mo B Mo B Mo Mo B Mo B Mo Mo B Mo B Mo Mo B Mo B Mo Mo B Mo B Mo Mo B Mo B Mo Mo B Mo B Mo Mo B Mo B Mo Mo B Mo B Mo Mo B Mo B Mo Mo B Mo", "substrate_atoms": 60, "positions_from_the_learned_potential_A": [[-0.0, -0.81, 6.6], [-0.0, -5.31, 7.07], [-1.96, -3.72, 7.06], [3.91, -7.51, 8.28], [-0.0, -5.18, 9.5], [-1.96, -3.51, 9.68], [-0.0, -1.8, 9.89], [-1.96, -5.63, 11.12], [-1.96, -3.32, 12.28], [-0.0, -1.63, 12.51], [-0.0, -6.07, 12.75], [-0.0, -3.75, 13.92], [-0.03, -1.45, 15.09], [0.02, -5.86, 15.48], [-1.96, -4.19, 15.48], [3.91, -8.02, 16.75], [0.24, -5.71, 18.15], [-1.74, -4.08, 17.92], [0.08, -2.33, 18.36], [-2.32, -5.93, 19.31], [-1.96, -6.94, 6.6], [3.91, -5.31, 7.07], [1.96, -3.72, 7.06], [-3.92, -7.51, 8.28], [3.91, -5.18, 9.5], [1.96, -3.51, 9.68], [-1.96, -7.93, 9.89], [1.96, -5.63, 11.12], [1.96, -3.32, 12.28], [-1.96, -7.75, 12.51], [3.91, -6.07, 12.75], [-1.96, -9.88, 13.92], [-1.93, -7.57, 15.12], [3.91, -5.86, 15.42], [1.97, -4.2, 15.53], [-3.92, -8.12, 16.74], [3.95, -5.69, 18.11], [2.16, -4.06, 19.44], [-2.04, -8.42, 18.48], [2.16, -6.64, 19.61], [1.95, -6.94, 6.6], [-3.92, -5.31, 7.07], [-0.0, -9.85, 7.06], [-0.0, -7.51, 8.28], [-3.92, -5.18, 9.5], [-0.0, -9.63, 9.68], [1.95, -7.93, 9.89], [-0.0, -11.75, 11.12], [0.0, -9.44, 12.28], [1.96, -7.75, 12.51], [-3.91, -6.07, 12.75], [1.96, -9.88, 13.92], [1.95, -7.58, 15.17], [-3.94, -5.93, 15.2], [-0.0, -10.27, 15.54], [0.0, -8.02, 16.83], [-3.97, -5.74, 17.62], [0.05, -10.17, 18.08], [2.16, -8.96, 18.84], [-4.7, -5.33, 19.99], [-3.18, -6.93, 31.8], [-4.75, -5.39, 31.5], [-1.83, -5.39, 30.8], [-0.17, -0.8, 30.34], [-3.79, -6.93, 29.62], [-1.52, -6.92, 29.04], [0.15, -11.52, 28.56], [-2.74, -5.39, 27.64], [-4.44, -6.92, 27.28], [-0.83, -6.92, 26.6], [-3.09, -6.92, 25.91], [-4.77, -5.39, 25.55], [-1.83, -5.39, 24.61], [-0.17, -0.8, 24.23], [-3.77, -6.92, 23.55], [-1.51, -6.94, 22.83], [0.13, -11.52, 22.48], [-2.72, -5.4, 21.68], [-4.47, -6.9, 21.25], [-0.57, -7.0, 20.53], [-3.18, -3.86, 31.8], [1.12, -8.46, 31.5], [-1.83, -2.33, 30.8], [-0.17, -9.99, 30.34], [2.08, -9.99, 29.62], [-1.52, -3.86, 29.04], [0.15, -8.45, 28.56], [3.13, -8.45, 27.64], [1.44, -9.99, 27.28], [-0.83, -3.86, 26.6], [-3.09, -3.86, 25.92], [1.1, -8.46, 25.56], [-1.84, -2.33, 24.6], [-0.17, -10.0, 24.25], [2.11, -9.99, 23.58], [-1.5, -3.85, 22.83], [0.16, -8.49, 22.53], [3.14, -8.46, 21.59], [1.41, -9.98, 21.33], [-0.75, -3.95, 20.41], [2.69, -6.93, 31.8], [1.12, -5.39, 31.5], [4.04, -5.39, 30.8], [-0.17, -6.93, 30.34], [2.08, -6.93, 29.62], [4.35, -6.92, 29.04], [0.15, -5.39, 28.56], [3.13, -5.39, 27.64], [1.44, -6.92, 27.28], [5.04, -6.92, 26.6], [2.78, -6.92, 25.93], [1.1, -5.39, 25.55], [4.02, -5.39, 24.62], [-0.16, -6.93, 24.26], [2.11, -6.92, 23.6], [4.35, -6.92, 22.85], [0.16, -5.4, 22.54], [3.15, -5.36, 21.65], [1.43, -6.92, 21.42], [5.02, -6.95, 20.46], [2.69, -3.86, 31.8], [1.12, -2.33, 31.5], [-1.83, -8.46, 30.8], [-0.17, -3.86, 30.34], [2.08, -3.86, 29.62], [-1.52, -9.99, 29.04], [0.15, -2.33, 28.56], [-2.74, -8.45, 27.64], [1.44, -3.86, 27.28], [-0.83, -9.98, 26.6], [2.78, -3.86, 25.91], [1.1, -2.33, 25.55], [-1.85, -8.46, 24.6], [-0.16, -3.85, 24.24], [2.1, -3.84, 23.54], [-1.52, -9.98, 22.86], [0.14, -2.31, 22.46], [-2.76, -8.46, 21.58], [1.35, -3.87, 21.26], [-0.87, -10.01, 20.47]], "relaxed_positions_A": [[-0.0, -0.81, 6.6], [-0.0, -5.31, 7.07], [-1.96, -3.72, 7.06], [3.91, -7.51, 8.28], [-0.0, -5.18, 9.5], [-1.96, -3.51, 9.68], [-0.0, -1.8, 9.89], [-1.96, -5.63, 11.12], [-1.96, -3.32, 12.28], [0.0, -1.63, 12.51], [0.0, -6.07, 12.75], [0.0, -3.75, 13.92], [-0.05, -1.47, 15.12], [0.03, -5.86, 15.46], [-1.97, -4.19, 15.52], [3.92, -8.05, 16.81], [0.24, -5.71, 18.16], [-1.79, -4.16, 18.0], [0.07, -2.32, 18.37], [-2.41, -6.0, 19.45], [-1.96, -6.94, 6.6], [3.91, -5.31, 7.07], [1.96, -3.72, 7.06], [-3.92, -7.51, 8.28], [3.91, -5.18, 9.5], [1.96, -3.51, 9.68], [-1.96, -7.93, 9.89], [1.96, -5.63, 11.12], [1.96, -3.32, 12.28], [-1.96, -7.75, 12.51], [3.91, -6.07, 12.75], [-1.96, -9.88, 13.92], [-1.93, -7.57, 15.13], [3.92, -5.87, 15.45], [1.97, -4.18, 15.56], [-3.91, -8.08, 16.76], [3.93, -5.67, 18.16], [2.22, -3.98, 19.53], [-2.0, -8.39, 18.47], [2.15, -6.59, 19.65], [1.95, -6.94, 6.6], [-3.92, -5.31, 7.07], [-0.0, -9.85, 7.06], [-0.0, -7.51, 8.28], [-3.92, -5.18, 9.5], [-0.0, -9.63, 9.68], [1.95, -7.93, 9.89], [-0.0, -11.75, 11.12], [0.0, -9.44, 12.28], [1.96, -7.75, 12.51], [-3.91, -6.07, 12.75], [1.96, -9.88, 13.92], [1.96, -7.6, 15.19], [-3.94, -5.94, 15.21], [-0.0, -10.27, 15.55], [-0.05, -8.02, 16.8], [-3.99, -5.72, 17.66], [0.04, -10.18, 18.13], [2.21, -9.01, 19.06], [-4.69, -5.19, 20.06], [-3.19, -6.83, 31.89], [-4.76, -5.3, 31.59], [-1.83, -5.29, 30.89], [-0.18, -0.7, 30.43], [-3.79, -6.83, 29.71], [-1.53, -6.83, 29.13], [0.15, -11.42, 28.65], [-2.74, -5.29, 27.73], [-4.44, -6.82, 27.37], [-0.83, -6.82, 26.69], [-3.11, -6.83, 26.0], [-4.78, -5.3, 25.61], [-1.84, -5.3, 24.71], [-0.17, -0.7, 24.3], [-3.77, -6.83, 23.59], [-1.5, -6.84, 22.9], [0.14, -11.42, 22.56], [-2.69, -5.29, 21.76], [-4.48, -6.81, 21.27], [-0.49, -6.96, 20.52], [-3.19, -3.76, 31.89], [1.12, -8.36, 31.59], [-1.83, -2.23, 30.89], [-0.18, -9.89, 30.43], [2.08, -9.89, 29.71], [-1.53, -3.76, 29.13], [0.15, -8.36, 28.65], [3.13, -8.36, 27.73], [1.43, -9.89, 27.37], [-0.83, -3.76, 26.69], [-3.11, -3.76, 26.0], [1.08, -8.36, 25.62], [-1.84, -2.23, 24.69], [-0.17, -9.9, 24.34], [2.12, -9.89, 23.64], [-1.48, -3.75, 22.92], [0.17, -8.39, 22.62], [3.17, -8.36, 21.68], [1.4, -9.86, 21.4], [-0.77, -3.88, 20.46], [2.68, -6.83, 31.89], [1.12, -5.3, 31.59], [4.04, -5.29, 30.89], [-0.18, -6.83, 30.43], [2.08, -6.83, 29.71], [4.34, -6.83, 29.13], [0.15, -5.29, 28.65], [3.13, -5.29, 27.73], [1.43, -6.82, 27.37], [5.04, -6.82, 26.69], [2.76, -6.83, 26.01], [1.09, -5.29, 25.63], [4.01, -5.29, 24.72], [-0.17, -6.83, 24.34], [2.12, -6.82, 23.64], [4.37, -6.81, 22.92], [0.16, -5.29, 22.6], [3.18, -5.27, 21.69], [1.44, -6.81, 21.48], [5.03, -6.87, 20.49], [2.68, -3.76, 31.89], [1.12, -2.23, 31.59], [-1.83, -8.36, 30.89], [-0.18, -3.77, 30.43], [2.08, -3.77, 29.71], [-1.53, -9.89, 29.13], [0.15, -2.23, 28.65], [-2.74, -8.36, 27.73], [1.43, -3.76, 27.37], [-0.83, -9.89, 26.69], [2.76, -3.76, 26.0], [1.08, -2.23, 25.6], [-1.85, -8.36, 24.68], [-0.17, -3.75, 24.32], [2.1, -3.75, 23.58], [-1.51, -9.88, 22.93], [0.16, -2.22, 22.51], [-2.74, -8.36, 21.65], [1.35, -3.77, 21.32], [-0.86, -9.87, 20.5]], "largest_force_eV_per_A": 0.059}, "notes_on_the_results": {"warnings": ["The joined cell has rearranged, moving an atom of Ni in NiSb by 1.6 Å, and another search could end elsewhere."]}, "run_times": ["structure search with the learned potential PET-MAD and D3 (140 atoms): 324 s on 16 vCPUs (AMD EPYC).", "r²SCAN+rVV10 relaxation of a slab in our DFT code, 7 runs (60 to 140 atoms): 60 to 603 s each on 16 vCPUs (AMD EPYC, Intel Xeon).", "r²SCAN+rVV10 single point of a slab in our DFT code, 7 runs (60 to 140 atoms): 66 to 334 s each on 16 vCPUs (AMD EPYC)."]}